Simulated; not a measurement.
{"formula": "MgPd8Te2", "space_group": "P-1", "property": "electric field gradients and quadrupole couplings", "method": {"name": "r²SCAN", "program": "our DFT code", "known_error": "In our tests on 74 crystals, 83 quadrupole couplings of various elements lay typically 10% from the measured ones, and within 25% four times in five, though small ones can be far off."}, "notes": ["The gradients are for atoms at rest. Vzz is the tensor's principal value of largest size. A coupling is the size of eQVzz/h, for the isotope's tabulated quadrupole moment Q (Stone, IAEA, INDC(NDS)-0833, 2021). A site's number counts its element's sites in the structure's order.", "Spin–orbit coupling is left out, which can move the gradients at and beside Te. In our tests it moved some heavy elements' by next to nothing, and Bi's in Bi₂Se₃ by over half."], "caution": "Some of these results are doubtful; see the notes after them.", "structure": {"cell": {"a": 4.948, "b": 5.678, "c": 7.503, "alpha": 107.66, "beta": 107.34, "gamma": 96.73}, "sites": [["Mg", "1a", 0, 0, 0], ["Pd", "2i", 0.1915, 0.9486, 0.3731], ["Pd", "2i", 0.2066, 0.4351, 0.3325], ["Pd", "2i", 0.2673, 0.6315, 0.0324], ["Pd", "2i", 0.3722, 0.8738, 0.7667], ["Te", "2i", 0.2843, 0.3659, 0.6805]], "relaxed_in": "r²SCAN", "starting_structure": "a calculated one from the Alexandria database"}, "values": {"sites": {"Mg": {"Vzz_1e21_V_per_m2": 1.98, "asymmetry": 0.23, "Vzz_axis": "at 83° to its shortest bond (to Pd)", "isotope": "25Mg", "quadrupole_coupling_size_MHz": 9.51, "highest_NQR_line_MHz": 2.82}, "Pd1": {"Vzz_1e21_V_per_m2": -4.39, "asymmetry": 0.79, "isotope": "105Pd", "quadrupole_coupling_size_MHz": 70.0, "highest_NQR_line_MHz": 19.2}, "Pd2": {"Vzz_1e21_V_per_m2": -3.84, "asymmetry": 0.98, "isotope": "105Pd", "quadrupole_coupling_size_MHz": 61.3, "highest_NQR_line_MHz": 16.3}, "Pd3": {"Vzz_1e21_V_per_m2": -4.32, "asymmetry": 0.25, "isotope": "105Pd", "quadrupole_coupling_size_MHz": 68.9, "highest_NQR_line_MHz": 20.4}, "Pd4": {"Vzz_1e21_V_per_m2": 4.08, "asymmetry": 0.37, "isotope": "105Pd", "quadrupole_coupling_size_MHz": 65.1, "highest_NQR_line_MHz": 19.0}, "Te": {"Vzz_1e21_V_per_m2": -6.64, "asymmetry": 0.96}}}, "ground_state": {"method": "r²SCAN", "program": "our DFT code", "energy_above_hull_meV_per_atom": 50, "magnetic_order": "none"}, "notes_on_the_results": {"notes": ["The gradient at Pd1, Pd2, Pd3 and Pd4 is what is left of large parts that cancel. In our repeats of gradients over 0.3 × 10²¹ V/m² that passed our other checks, our DFT code's and VASP's sizes differed by over a quarter at 3 of 36 sites of Pd and 12 of 55 of Pt.", "At Pd1, Pd2, Pd3, Pd4 and Te, a coarser mesh of k-points may change the gradient by up to a quarter, or by 0.04 × 10²¹ V/m² where it is small.", "Where the asymmetry is near 1, Vzz's sign and axis say little.", "The remaining notes are on the crystal's structure and ground state.", "Another structure of this formula, one from Alexandria in space group C2/m, lies 24 meV per atom below the crystal."]}, "run_times": {"this_property": ["Our DFT code, r²SCAN single point with electric field gradients, 2 runs (11 atoms): 59 s (1,144 k-points) and 67 s (560 k-points) on 16 vCPUs (Intel Xeon)."]}}